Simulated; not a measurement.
{"formula": "PrAgSn", "space_group": "P6_3mc", "property": "pair of antisites", "of": {"defect": "Ag and Sn on each other's sites", "charge": 0}, "method": {"name": "r²SCAN supercell, relaxed in a fixed cell", "program": "our DFT code", "known_error": "It wasn't checked against measurement; in our tests larger cells changed it by up to 0.52 eV, and may change it by more where the two atoms aren't neighbours or leave their sites."}, "notes": ["Two nearby atoms of unlike elements, from among Ag, Pr and Sn, were exchanged in a supercell of 48 atoms that repeats every 9.6 Å, and all atoms were relaxed in the fixed cell.", "The values leave out spin–orbit coupling.", "The remaining notes are on the crystal's structure and ground state.", "Pr is calculated as trivalent, with its 4f electrons held in the core, so their moment and levels are left out. Its PAW file is pslibrary's, regenerated with an added f projector that was set by agreement with VASP.", "The ground state's values with spin–orbit coupling are our DFT code's without it, plus the changes that VASP finds in r²SCAN, since our DFT code can't add it with our PAW files that hold 4f electrons in the core."], "caution": "The crystal's structure or ground state is in some doubt; see the notes after the results.", "structure": {"cell": {"a": 4.798, "c": 7.776}, "sites": [["Pr", "2a", 0, 0, 0], ["Ag", "2b", "1/3", "2/3", 0.199], ["Sn", "2b", "1/3", "2/3", 0.7795]], "relaxed_in": "r²SCAN", "starting_structure": "a calculated one from the Materials Project"}, "values": {"energy_to_exchange_two_nearby_atoms_eV": 1.74}, "ground_state": {"method": "r²SCAN", "program": "our DFT code", "energy_above_hull_meV_per_atom": 0, "magnetic_order_without_4f_moments": "none"}, "notes_on_the_results": {"notes": ["The cheapest pair that stays exchanged is Ag–Sn (2.84 Å), whose exchange takes 1.74 eV.", "The mean distance to the atoms that were nearest to each site goes from 3.01 to 3.12 Å with Sn on Ag's site (3 Pr, 2 Sn and 1 Ag, which end at 2.73 to 3.51 Å) and from 2.84 to 2.77 Å with Ag on Sn's site (1 Sn and 2 Ag). Those atoms are each site's nearest before the swap, and needn't be so afterwards.", "A learned potential (PET-OMat) gave DFT its first guesses, and found no other low minimum by pushing the atoms around this pair, leaving aside any in which it goes back. Also relaxed: Ag–Sn (3.26 Å), 0.23 eV higher. That comparison is only on the relaxation's coarser k-points. Ag–Pr (3.17 Å) doesn't count, since on relaxing one of the two atoms goes back to its own site. Further pairs were relaxed only with that potential, which puts Ag–Pr (3.63 Å), Pr–Sn (3.52 Å) and Pr–Sn (3.26 Å) higher, though it can misrank them.", "The remaining notes are on the crystal's structure and ground state.", "Learned potentials relaxed some other structures of this formula and put them higher, and DFT didn't calculate them, so one may still be lower."]}, "run_times": {"this_property": ["The learned potential PET-OMat, relaxations of a supercell with an antisite pair (48 atoms, 6 defect positions): 35 s on 16 vCPUs (Intel Xeon).", "Our DFT code, r²SCAN relaxation in a fixed cell, 4 runs (48 atoms, 18 k-points): from 38 s (5 steps) to 2.6 min (18 steps) on 16 vCPUs (AMD EPYC), summing to 5.3 min.", "Our DFT code, r²SCAN single point, 7 runs (48 atoms): from 66 s to 2.4 min (both of those: 18 k-points, spin-polarised) on 16 vCPUs, summing to 12 min.", "Our DFT code, r²SCAN single point, 2 runs (6 atoms): 10 s (144 k-points) and 24 s (1,152 k-points) on 4 vCPUs (AMD EPYC).", "Together these used 4.9 vCPU-hours.", "Its runs, timed or not, include those on the perfect crystal."]}}